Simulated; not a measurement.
{"formula": "C18H14ClNO2", "space_group": "P2_1", "property": "refractive index and optical absorption", "method": {"name": "r²SCAN+rVV10 by independent particles, moved to HSE06's gap, without excitons, local fields, phonons or spin–orbit coupling", "program": "dft", "known_error": "In our tests on three crystals of molecules or rare-gas atoms the refractive index was 6 to 9% too high, partly because their relaxed cells are denser than the measured ones."}, "notes": ["Local fields, which are strong in a molecule or a molecular ion, would lower the index most along its bonds, and can halve the birefringence, though they hardly changed a carbonate's.", "The onsets rest on HSE06's gap, which is too narrow in such crystals, and leave out excitons, which lower a real edge and so take back much of that error, or reverse it. In our two tests, that gap lay 0.3 and 0.4 eV above the measured edge of absorption.", "Coordinates of k are in the reciprocal axes of the conventional cell.", "The remaining notes are on the crystal's structure and ground state.", "In a crystal of molecules, the gap in r²SCAN+rVV10 was typically 35 to 45% narrower than by G₀W₀ in our tests."], "values": {"refractive_index_at_long_wavelengths": 1.81, "electronic_permittivity": 3.28, "refractive_index_at_589_nm": 1.88, "refractive_index_at_589_nm_by_polarisation": {"at 41° from a": 1.8, "along b": 1.83, "at 37° from c": 1.99}, "birefringence_at_long_wavelengths": 0.158, "birefringence_at_589_nm": 0.19, "abbe_number": 15, "onset_of_direct_absorption_at_1_per_μm_eV": 3.92, "onset_above_band_gap_eV": 0.05, "onset_of_direct_absorption_at_10_per_μm_eV": 3.92, "direct_absorption_at_589_nm_per_μm": 0, "efficiency_of_an_ideal_solar_cell_0.5_μm_thick_by_direct_absorption_percent": 0.1}, "structure": {"cell": {"a": 11.795, "b": 5.063, "c": 12.126, "beta": 94.8}, "sites": [["C", "2a", 0.0533, 0, 0.2877], ["C", "2a", 0.0595, 0.8133, 0.3703], ["C", "2a", 0.1245, 0.2304, 0.1285], ["C", "2a", 0.1395, 0.0249, 0.2147], ["C", "2a", 0.1533, 0.6425, 0.3827], ["C", "2a", 0.1779, 0.3034, 0.9282], ["C", "2a", 0.1987, 0.5546, 0.9876], ["C", "2a", 0.2112, 0.9729, 0.7858], ["C", "2a", 0.2178, 0.3046, 0.0568], ["C", "2a", 0.2316, 0.8501, 0.2278], ["C", "2a", 0.2395, 0.6606, 0.3107], ["C", "2a", 0.2473, 0.292, 0.4839], ["C", "2a", 0.2518, 0.1911, 0.8478], ["C", "2a", 0.2767, 0.8529, 0.7103], ["C", "2a", 0.3343, 0.246, 0.0867], ["C", "2a", 0.3595, 0.2909, 0.8314], ["C", "2a", 0.3836, 0.9558, 0.6962], ["C", "2a", 0.4254, 0.1745, 0.7553], ["H", "2a", -0.0058, 0.7985, 0.4277], ["H", "2a", 0.0183, 0.6341, 0.721], ["H", "2a", 0.0896, 0.2412, 0.9171], ["H", "2a", 0.1249, 0.6684, 0.0059], ["H", "2a", 0.1275, 0.897, 0.7991], ["H", "2a", 0.2259, 0.1621, 0.5504], ["H", "2a", 0.2587, 0.1765, 0.4097], ["H", "2a", 0.2451, 0.6834, 0.6626], ["H", "2a", 0.2751, 0.664, 0.9737], ["H", "2a", 0.2989, 0.8573, 0.1726], ["H", "2a", 0.3122, 0.5295, 0.3188], ["H", "2a", 0.3249, 0.4014, 0.5091], ["H", "2a", 0.3944, 0.4607, 0.8767], ["H", "2a", 0.5082, 0.2551, 0.7421], ["O", "2a", 0.0332, 0.3447, 0.1104], ["O", "2a", 0.1529, 0.4687, 0.4664], ["N", "2a", 0.4302, 0.2074, 0.1086], ["Cl", "2a", 0.4652, 0.8102, 0.5997]], "relaxed_in": "r²SCAN+rVV10", "starting_structure": "a measured one from the Crystallography Open Database"}, "ground_state": {"method": "r²SCAN+rVV10", "program": "dft", "energy_above_hull_meV_per_atom": 287, "magnetic_order": "none"}, "notes_on_the_results": {"notes": ["Every transition is moved up by 0.77 eV, which makes the least direct gap 3.92 eV, as in HSE06. The band gap in HSE06 is 3.86 eV, and without phonons nothing is absorbed between the two.", "The transition across r²SCAN+rVV10's least direct gap, at a point near k = (0.5, 0.44, 0), is allowed: its Kane energy 2|p|²/m is 1.11 eV, as a mean over polarisations. Several states lie at each end, and the Kane energy is summed over those at one end.", "The polarisations' onsets lie close together: their spread, from where one reaches 1 per μm to where all do, is 0.01 eV.", "Up to 11 eV, the mean ε₂, smoothed by 0.1 eV, has 5 peaks, of which the lowest in energy and the most prominent are 5.7 at 4.1 eV, 3.5 at 5.4 eV, 3.3 at 6.2 eV and 2.2 at 7.9 eV.", "The remaining notes are on the crystal's structure and ground state.", "Its volume ends 7% smaller than in the measured structure from which it began. The calculation leaves out thermal and zero-point expansion."]}, "run_times": {"this_property": ["HSE06 single point with band energies (72 atoms, 8 k-points, bands at 6 k-points): 72 s on 32 vCPUs (Intel Xeon).", "r²SCAN+rVV10 single point with independent-particle optics (72 atoms, 24 k-points, 12-point k-mesh for the optics, 284 bands, k·p interpolation between the k-points): 91 s on 16 vCPUs (Intel Xeon).", "r²SCAN+rVV10 single point with independent-particle optics (72 atoms, 24 k-points, 1 k-point for the optics, 101 empty bands): 75 s on 16 vCPUs (Intel Xeon).", "Together these used 83 vCPU-minutes."]}}